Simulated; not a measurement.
{"formula": "LaNbO3(TeO3)", "space_group": "P-1", "property": "Seebeck coefficient against doping and temperature", "of": {"carriers": "holes"}, "method": {"name": "Boltzmann equation at a constant relaxation time, on HSE06's bands with spin–orbit coupling, as our own script fitted them to its levels and r²SCAN's", "program": "The DFT code and BoltzTraP2 26.3.1", "known_error": "In our only tests with gaps over 1 eV in r²SCAN, on three oxides and TiCoSb, whose gaps reach 2.2 eV, it fell short of all 14 measured coefficients, typically by a third. Our checks add no k-points between the lines that a note describes, so a value can occasionally be off by several times what they show, above all where many bands cross near an edge, as in a supercell."}, "notes": ["Each mass is that of one parabolic band with as many holes and the same conductivity or Seebeck coefficient.", "The values without an axis are for grains of all orientations side by side. In so low a symmetry the axes are the conductivity's principal ones, which are found anew at each doping and temperature.", "While one sign of carrier conducts, the coefficient depends on how the relaxation time changes with energy, and not on its length. The second set of values has scattering in proportion to the density of states, which in doped crystals missed measurements by more, nearly always falling short, and sometimes had the wrong sign.", "The highest power factor is sought among the dopings of 10¹⁷ to 10²¹ per cm³ that give the coefficient the carriers' own sign, and leave the Fermi level within 0.5 eV of the gap.", "Doping only moves the Fermi level in the static crystal's bands, which is crude at 10²¹ per cm³. Phonon drag and polarons are left out, and whether the crystal can be so doped or so heated isn't calculated.", "The remaining notes are on the crystal's structure and ground state.", "In a wide-gap oxide of Ti, V, Nb, Ta, Mo or W, the gap in r²SCAN is typically 0 to 15% below the measured edge of absorption, by our tests."], "structure": {"cell": {"a": 6.81, "b": 7.438, "c": 10.794, "alpha": 79.72, "beta": 76.99, "gamma": 89.75}, "sites": [["La", "2i", 0.1713, 0.2158, 0.1546], ["La", "2i", 0.2608, 0.3601, 0.495], ["Nb", "2i", 0.315, 0.0445, 0.8027], ["Nb", "2i", 0.3261, 0.5402, 0.8003], ["Te", "2i", 0.1696, 0.7012, 0.2003], ["Te", "2i", 0.236, 0.87, 0.4977], ["O", "2i", 0.0004, 0.101, 0.7874], ["O", "2i", 0.0072, 0.4804, 0.8195], ["O", "2i", 0.0319, 0.1787, 0.4043], ["O", "2i", 0.1058, 0.6269, 0.3837], ["O", "2i", 0.2131, 0.7848, 0.8179], ["O", "2i", 0.2493, 0.0663, 0.969], ["O", "2i", 0.3177, 0.4459, 0.9643], ["O", "2i", 0.3185, 0.0419, 0.5895], ["O", "2i", 0.3486, 0.6509, 0.5731], ["O", "2i", 0.3564, 0.3149, 0.7193], ["O", "2i", 0.3956, 0.3897, 0.2583], ["O", "2i", 0.4156, 1.0019, 0.2193]], "relaxed_in": "r²SCAN", "starting_structure": "a measured one from the Crystallography Open Database"}, "values": {"net_doping_per_cm3": [1e+18, 1e+19, 1e+20, 1e+21], "seebeck_coefficient_microvolt_per_K": {"300 K": [704, 506, 306, 94], "600 K": [734, 536, 337, 131], "900 K": [758, 560, 361, 159]}, "seebeck_coefficient_with_scattering_by_density_of_states_microvolt_per_K": {"300 K": [685, 487, 289, null], "600 K": [733, 535, 336, 135], "900 K": [762, 564, 365, 166]}, "seebeck_coefficient_by_axis_microvolt_per_K": {"best conducting": {"300 K": [703, 504, 305, 92], "600 K": [732, 534, 334, 128], "900 K": [750, 552, 353, 148]}, "second": {"300 K": [712, 513, 314, 108], "600 K": [752, 553, 354, 154], "900 K": [822, 624, 427, 244]}, "third": {"300 K": [716, 518, 319, 108], "600 K": [750, 552, 353, 150], "900 K": [788, 589, 390, 191]}}, "conductivity_over_relaxation_time_1e18_per_ohm_m_s": {"300 K": [0.0059, 0.059, 0.58, 4.6], "600 K": [0.0035, 0.035, 0.34, 2.8], "900 K": [0.0025, 0.025, 0.25, 2.1]}, "conductivity_over_relaxation_time_by_axis_1e18_per_ohm_m_s": {"best conducting": {"300 K": [0.016, 0.16, 1.6, 12], "600 K": [0.0093, 0.093, 0.91, 7.4], "900 K": [0.0065, 0.065, 0.64, 5.4]}, "second": {"300 K": [0.0011, 0.011, 0.11, 0.91], "600 K": [0.00072, 0.0072, 0.071, 0.61], "900 K": [0.0006, 0.006, 0.06, 0.55]}, "third": {"300 K": [0.0008, 0.008, 0.079, 0.66], "600 K": [0.00052, 0.0052, 0.052, 0.44], "900 K": [0.00041, 0.0041, 0.041, 0.37]}}, "fermi_level_below_the_valence_band_top_eV": {"300 K": [-0.17, -0.11, -0.05, 0.03], "600 K": [-0.38, -0.26, -0.14, 0.0], "900 K": [-0.6, -0.42, -0.24, -0.04]}, "conductivity_mass_in_electron_masses": {"300 K": [4.7, 4.8, 4.8, 6.1], "600 K": [8.0, 8.0, 8.2, 10], "900 K": [11, 11, 11, 13]}, "seebeck_mass_in_electron_masses": {"300 K": [5.1, 5.1, 5.0, 3.3], "600 K": [3.2, 3.2, 3.2, 2.5], "900 K": [2.6, 2.6, 2.6, 2.2]}, "highest_power_factor_over_relaxation_time_1e10_W_per_m_K2_s": {"300 K": 7.3, "600 K": 6.0, "900 K": 5.6}, "doping_at_that_power_factor_per_cm3": {"300 K": 3e+20, "600 K": 5e+20, "900 K": 6e+20}, "seebeck_coefficient_at_that_power_factor_microvolt_per_K": {"300 K": 197, "600 K": 201, "900 K": 200}, "gap_of_these_bands_eV": 4.81}, "ground_state": {"method": "r²SCAN", "program": "dft", "energy_above_hull_meV_per_atom": 0, "magnetic_order": "none"}, "notes_on_the_results": {"notes": ["The bands are r²SCAN's, corrected by a fit to HSE06's own levels at 37 k-points. Near the edges the fit misses a point that is left out of it by about 4 meV, on average.", "The bands have a gap of 4.81 eV, against a gap of 3.85 eV in r²SCAN with spin–orbit coupling. HSE06 places f bands only roughly, so these results would be unreliable if the narrow f bands of La lay near a band edge, which this calculation doesn't tell.", "Within 0.3 eV of their top, the valence bands have maxima at the zone-boundary point k = (0.5, 0.5, 0.5) (one valley), at Γ (one valley, 0.13 eV lower) and at the zone-boundary point k = (0, 0, 0.5) (one valley, 0.14 eV lower). Here k is in the reciprocal axes of the conventional cell. Valleys with a barrier of under 15 meV between them count as one. Where two bands cross, the interpolation can make the crossing look like a valley.", "The sums count the calculated bands' states within 1.2 eV of the band edges, with BoltzTraP2's limit on the Fermi function's argument (fd._FD_XMAX) set to 60. For the second set, our script finds the mean squared velocity at each energy in bins of 0.005 meV, on up to eight randomly shifted k-meshes.", "BoltzTraP2 interpolated the bands from 549 k-points that symmetry leaves distinct, and misses further points near the edges by about 1 meV. The crystal's lattice planes lie up to 10.3 Å apart, so each k-point near a band edge was put on a line of 12 across the zone, at right angles to those planes. As a check, the sums were repeated with lines of half as many, and with a Fourier series that is smoother from one line to the next, each time with other random shifts. That changes the given tables of Seebeck coefficients and conductivities by 5% or less, with a coefficient's size taken as at least 86 μV/K and at most 500. Any that it changes by over 5%, or doesn't give, is null, as is an axis's coefficient wherever its conductivity is. So is any mass or power factor that rests on one, or itself changes by over 10%, or whose best doping isn't settled."]}, "run_times": {"this_property": ["r²SCAN+SOC single point with band energies, 6 runs (36 atoms, 24 k-points): from 53 s (bands at 7 k-points) to 2.2 min (bands at 38 k-points) on 16 vCPUs, summing to 8.7 min.", "Gaussian-process model of a hybrid's correction to the bands, 3 runs: 2 to 3 s each on 4 vCPUs (Intel Xeon), summing to 7 s.", "HSE06+SOC single point with band energies, 5 runs (36 atoms, 12 k-points, bands at 6 k-points, light settings): 6.8 to 8.4 min each on 8 vCPUs (AMD EPYC), summing to 39 min.", "r²SCAN+SOC single point with band energies, 10 runs (36 atoms, 24 k-points): from 91 s to 12 min (both of those: bands at 42 k-points) on 16 vCPUs (Intel Xeon), summing to 49 min.", "BoltzTraP2, band interpolation and Boltzmann transport, 3 runs (36 atoms, 27 bands): from 20 s (549 irreducible k-points) to 23 s (276 irreducible k-points) on 4 vCPUs (AMD EPYC), summing to 64 s.", "BoltzTraP2, band interpolation and search for valleys (36 atoms, 27 bands, 133 irreducible k-points): 3 s on 4 vCPUs (AMD EPYC).", "Together these used 21 vCPU-hours."]}}